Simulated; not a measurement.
{"formula": "BaAg3F6", "space_group": "Cmmm", "property": "altermagnetism and spin splitting", "method": {"name": "r²SCAN", "program": "dft", "known_error": "Its classing of a given order agreed with a second analysis for all 137 antiferromagnets in our tests, so it is as sure as the calculated order and structure."}, "notes": ["The remaining notes are on the crystal's structure and ground state.", "r²SCAN can choose the wrong magnetic order, or give one to a crystal that really has none."], "caution": "The crystal's structure or ground state is in some doubt; see the notes after the results.", "structure": {"cell": {"a": 7.766, "b": 11.432, "c": 4.081}, "sites": [["Ag", "2a", 0, 0, 0], ["Ag", "4f", 0.25, 0.25, 0.5], ["Ba", "2b", 0.5, 0, 0], ["F", "4j", 0, 0.3591, 0.5], ["F", "8p", 0.1991, 0.1242, 0]], "relaxed_in": "r²SCAN", "starting_structure": "a calculated one from the Alexandria database"}, "values": {"is_altermagnet": false, "largest_spin_moment_within_a_sphere_μB": 0.46}, "ground_state": {"method": "r²SCAN", "program": "dft", "energy_above_hull_meV_per_atom": 57, "magnetic_order": "antiferromagnetic"}, "notes_on_the_results": {"notes": ["In the calculated order, spins are opposed in all of the Ag1–Ag1 pairs at 4.08 Å. An element's sites are numbered as they come in the structure. The real crystal's pattern can be another.", "It isn't an altermagnet, since a translation takes one spin's atoms to the other's, which makes the two spins' bands the same at every k-point. None of the orders that were searched is one.", "The remaining notes are on the crystal's structure and ground state.", "Without a U, the gap in r²SCAN of a compound with moments on an open d shell can be several times too narrow."]}}